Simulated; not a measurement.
{"formula": "Ca3Hf3WN8", "space_group": "R-3m", "property": "electric field gradients and quadrupole couplings", "method": {"name": "r²SCAN", "program": "dft", "known_error": "In our tests on 74 crystals, 83 quadrupole couplings of various elements lay typically 10% from the measured ones, and within 25% four times in five, though small ones can be far off."}, "notes": ["The gradients are for atoms at rest. Vzz is the tensor's principal value of largest size. A coupling is the size of eQVzz/h, for the isotope's tabulated quadrupole moment Q (Stone, IAEA, INDC(NDS)-0833, 2021). A site's number counts its element's sites in the structure's order.", "Spin–orbit coupling is left out, which can move the gradients at and beside Hf and W. In our tests it moved some heavy elements' by next to nothing, and Bi's in Bi₂Se₃ by over half.", "We haven't compared a gradient at W with measurement, so the known error doesn't cover it."], "structure": {"cell": {"a": 6.41, "c": 16.836}, "sites": [["Ca", "9d", 0.5, 0, 0.5], ["Hf", "9e", 0.5, 0, 0], ["W", "3a", 0, 0, 0], ["N", "6c", 0, 0, 0.2627], ["N", "18h", 0.1557, 0.8443, 0.0663]], "relaxed_in": "r²SCAN", "starting_structure": "a calculated one from the Alexandria database"}, "values": {"sites": {"Ca": {"Vzz_1e21_V_per_m2": -3.16, "asymmetry": 0.11, "isotope": "43Ca", "quadrupole_coupling_size_MHz": 3.12, "highest_NQR_line_MHz": 0.667}, "Hf": {"Vzz_1e21_V_per_m2": 10.8, "asymmetry": 0.69, "isotope": "177Hf", "quadrupole_coupling_size_MHz": 881, "highest_NQR_line_MHz": 179}, "W": {"Vzz_1e21_V_per_m2": 4.43, "asymmetry": 0.0}, "N1": {"Vzz_1e21_V_per_m2": 0.73, "asymmetry": 0.0, "Vzz_axis": "along c", "isotope": "14N", "quadrupole_coupling_size_MHz": 0.36, "highest_NQR_line_MHz": 0.27}, "N2": {"Vzz_1e21_V_per_m2": 0.53, "asymmetry": 0.36, "Vzz_axis": "at 66° to its shortest bond (to W)", "isotope": "14N", "quadrupole_coupling_size_MHz": 0.263, "highest_NQR_line_MHz": 0.221}}}, "ground_state": {"method": "r²SCAN", "program": "dft", "energy_above_hull_meV_per_atom": 51, "magnetic_order": "none"}, "notes_on_the_results": {"notes": ["By Löwdin's projections, N1's p orbital along the axis of Vzz holds 1.42 electrons, and the two across it 1.45 each on average; N2's p orbital along the axis of Vzz holds 1.41 electrons, and the two across it 1.43 each on average. These counts move charge from anions to cations, so they compare only between sites with like neighbours, and to about 0.03 electron. In our tests an imbalance of under 0.2 electron followed the gradient poorly.", "The remaining notes are on the crystal's structure and ground state.", "At its size, the gap in r²SCAN is typically 20 to 40% too narrow, by our tests, and can be under half the real one."]}, "run_times": {"this_property": ["r²SCAN single point with electric field gradients (15 atoms, 6×6×6 k-mesh): 20 s on 4 vCPUs (AMD EPYC).", "r²SCAN single point (15 atoms, 6×6×6 k-mesh): 21 s on 4 vCPUs (AMD EPYC).", "Together these used 2.7 vCPU-minutes."]}}